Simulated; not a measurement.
{"formula": "Mg2InPN4", "space_group": "Pmn2_1", "property": "spontaneous polarisation and its reversal", "method": {"name": "r²SCAN, by the Berry phase along a path from a relaxed non-polar structure, at 0 K", "program": "The DFT code, with our own scripts for that structure, the path, the branch and the barrier", "known_error": "No measurement tests this route's polarisation, but those of 22 ferroelectric phases were typically 28% from the measured ones in our tests."}, "notes": ["The polarisation by this route is the change from the reference, a non-polar structure halfway to the reversed crystal, on the one branch that the Berry phase follows over 7 points of a path from there to the crystal, which are interpolated and not relaxed. It is the charge that this route carries, and one that moves other atoms, or turns whole molecules, can give another size or the opposite sign.", "The reference was relaxed with its symmetry held, and is given with its own axes, origin and order of sites.", "The shifts of the crystal's sites run from the reference to the crystal, and are measured from the mean of the N atoms.", "The reference is the top of the path. Another route could be easier.", "The ideal field comes from the path's steepest slope of the energy against the polarisation, with the whole crystal turning over at once. Real crystals switch at far lower fields, by moving the walls between domains, if they don't break down first.", "Of six far references that were found, DFT was given only the two that a learned potential, PET-OMat, chose after relaxing each itself. No value here is the potential's.", "The remaining notes are on the crystal's structure and ground state.", "The gap in r²SCAN is typically 20 to 30% too narrow, by our tests."], "caution": "Some of these results are doubtful; see the notes after them.", "values": {"spontaneous_polarisation_μC_per_cm2": null, "switching_barrier_upper_bound_meV_per_atom": 352, "polar_well_depth_upper_bound_meV_per_atom": null, "ideal_switching_field_upper_bound_MV_per_cm": 64.7, "polarisation_by_this_route_μC_per_cm2": 126, "its_components_along_the_axes_μC_per_cm2": {"c": -126}, "quanta_between_branches_μC_per_cm2": {"c": 44.0}, "shifts_along_the_polarisation_Å": {"Mg": 0.61, "In": 0.62, "P": 0.65, "N1": 0.18, "N2": -0.31, "N3": 0.07}, "reference_band_gap_eV": 0.65, "reference_energy_above_the_crystal_meV_per_atom": 352, "reference_structure": {"space_group": "Pmmn", "origin_choice": 2, "cell": {"a": 4.616, "b": 6.802, "c": 5.92}, "sites": [["Mg", "4e", 0.25, 0.5046, 0.1707], ["In", "2a", 0.25, 0.25, 0.6556], ["P", "2b", 0.25, 0.75, 0.6796], ["N", "2a", 0.25, 0.25, 0.3139], ["N", "2b", 0.25, 0.75, 0.3969], ["N", "4e", 0.25, 0.5423, 0.8233]]}}, "structure": {"cell": {"a": 6.433, "b": 5.662, "c": 5.23}, "sites": [["Mg", "4b", 0.2472, 0.169, 0], ["In", "2a", 0, 0.3522, 0.4981], ["P", "2a", 0, 0.676, 0.9925], ["N", "2a", 0, 0.3938, 0.0828], ["N", "2a", 0, 0.6898, 0.6775], ["N", "4b", 0.2078, 0.8188, 0.1046]], "relaxed_in": "r²SCAN", "starting_structure": "a calculated one from the Alexandria database"}, "ground_state": {"method": "r²SCAN", "program": "dft", "energy_above_hull_meV_per_atom": 8, "magnetic_order": "none"}, "notes_on_the_results": {"notes": ["The polarisation is given as this route's and not as the crystal's, since the route breaks covalent bonds of N and P, and so doesn't show that a field could reverse the crystal.", "The path has a gap at every point that was calculated.", "The reference lies so high that it says little of how firmly the crystal is polar, and no depth is given for the polar well.", "The search went on to far references, which take a large shear, or a shift of over 1.2 Å for some atom or 0.56 Å as a root mean square. Their paths' values are printed only for comparison, since a real crystal may well not switch by so long a route.", "A far one, in space group P2_1/c, lies 656 meV per atom above the crystal. Its unrelaxed path's barrier is 758 meV per atom, and it carries 137 μC/cm².", "A far one, in space group I4/mmm, lies 622 meV per atom above the crystal. It gives no polarisation, since it has no gap, or one under 0.15 eV, in r²SCAN (whose gaps are usually too narrow)."]}, "run_times": {"this_property": ["r²SCAN relaxation, 2 runs (16 atoms, 48 k-points): 11 s (10 steps) and 12 s (8 steps) on 4 vCPUs.", "r²SCAN relaxation, 5 runs (16 atoms): from 6 s (120 k-points, 3 steps) to 11 s (512 k-points, 5 steps) on 16 vCPUs (AMD EPYC), summing to 43 s.", "r²SCAN single point, 2 runs (16 atoms): 13 s (192 k-points) and 13 s (512 k-points) on 4 vCPUs (AMD EPYC).", "r²SCAN single point (16 atoms, 252 k-points): 8 s on 16 vCPUs (AMD EPYC).", "r²SCAN single point with band energies, 2 runs (16 atoms): 10 s (120 k-points, bands at 142 k-points) and 11 s (150 k-points, bands at 225 k-points) on 16 vCPUs (AMD EPYC).", "r²SCAN single point with band energies, 3 runs (16 atoms): from 10 s (120 k-points, bands at 4 k-points) to 13 s (150 k-points, bands at 15 k-points) on 4 vCPUs (AMD EPYC), summing to 36 s.", "r²SCAN single point with Berry-phase polarisation, 18 runs (16 atoms): from 21 s (378 k-points) to 58 s (384 k-points) on 16 vCPUs (AMD EPYC), summing to 11 min.", "The learned potential PET-OMat, screening of polarisation-switching paths (16 atoms, 6 paths): 35 s on 4 vCPUs (AMD EPYC).", "Together these used 3.3 vCPU-hours."]}}